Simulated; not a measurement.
{"molecule": "SnCl2(NMe2)", "what": "The cross section and rate for the ionisation of dichloro(dimethylamido)tin by electrons, with its polarisability, in the gas", "formula": "C2H6Cl2NSn", "ligands": {"NMe2": "dimethylamido"}, "about": "Each species is calculated as one molecule in vacuum, in its lowest form found. Molecules are chosen to fill series, and some have never been made.", "series": ["The ions of MCl2(NMe2), in the gas", "The ions of Sn(NMe2)X2, in the gas", "The ions of SnCl2X, in the gas", "The ions of SnClₙ(NMe2), in the gas", "The ions of SnCl₃₋ₙ(NMe2)ₙ, in the gas", "The ions of SnCl2(NMe2)ₙ, in the gas"], "method": {"structure": "The lowest form found of the neutral, a doublet, from starts that the learned potential OrbMol-v2 proposed. It was relaxed in ωB97X-D3(BJ), in PySCF.", "cross_section": "The binary-encounter-Bethe (BEB) model of Kim and Rudd (Phys. Rev. A 50, 3954), a formula with no fitted constant, on the binding and kinetic energies of Hartree–Fock orbitals from PySCF 2.15.1. Those are in def2-TZVP. The level with the largest share (92%) of the orbital that ωB97X-D3(BJ)'s ion lacks is moved to ωB97M-V's vertical ionisation energy, as is any that lies above that, and the others keep Hartree–Fock's energies, which are often too deep. The rates depend strongly on those levels, so they're rougher than the peak. It's the total over all the ions that a collision gives, but leaves out excitation followed by autoionisation. Orbitals of like energies are listed together. Atoms beyond Ne have that basis uncontracted, and SBKJC core potentials, after Huo and Kim (Chem. Phys. Lett. 319, 576). Ionisation from those cores is left out.", "on_G₀W₀'s_levels": "The same sum, on ωB97X-D3(BJ)'s orbitals in that basis, with their binding energies from PySCF's G₀W₀ (density-fitted, by analytic continuation), and with no level moved. Each estimates a band of the photoelectron spectrum, without spin–orbit coupling, though beyond about 20 eV a real band often breaks up into satellites. Levels that DFT puts deeper than 40 eV only keep DFT's energies, and are marked so. A level's make-up is Löwdin's, in the free atoms' orbitals. Each spin has levels of its own, which only roughly stand for the ion's multiplets.", "dipole_and_polarisability": "ωB97M-V without its VV10 term, in PySCF, with all electrons in x2c-TZVPPall and diffuse functions. The polarisability is the electronic part alone, from the dipole in small static fields."}, "checks_against_measurements": ["On 13 measured peak cross sections of main-group molecules (etchants, CO2 and halides of Si, Ga, Ge and Sn), BEB on Hartree–Fock's levels is off by a mean of 1.54 Å² (20.6%), and it misses the limits that were set beforehand (20% in values, 50% in their differences, and 85% of those with the right sign). Its mean signed error is -9.8%, and its largest is 3.71 Å². Its differences between related molecules are 38% off, and 10 of the 11 that are clearly not zero have the right sign. On those 13, BEB on G₀W₀'s levels is off by 22.7%, and misses the limits too. On 7 more (alcohols, oxides of nitrogen and C2H2), which are too few to judge, the two are off by 12.5% and 20.6%, or 16.1% and 19.5% with a rough value for SiMe4.", "The rates, and the cross sections away from the peak, aren't checked.", "On 240 measured photoelectron bands up to 20 eV, of 50 small closed-shell molecules with no metal (matched in order), G₀W₀ is off by a mean of 0.24 eV (1.6%) and at most 1.0 eV, which passes the limit of 3% that was set beforehand. On 58 measured first bands of closed shells, many with heavy atoms, G₀W₀ is off by a mean of 0.15 eV (1.3%) and at most 0.5 eV, which passes the limit of 3% that was set beforehand. Radicals' aren't checked.", "On 16 measured polarisabilities (of hydrides, halides, three metallocenes and OsO4), ωB97M-V is off by a mean of 0.31 Å³ (3.6%), which passes the limit of 6% that was set beforehand, as do its trends. It had no case like this one, so this counts as unchecked."], "doubts": ["Some of these results are doubtful; see the notes after them."], "vertical_ionisation_energy_eV": {"ωB97M-V": 8.82, "PBE0-D3(BJ)": 8.7, "r²SCAN-D4": 8.63, "B2GP-PLYP-D3(BJ)": 8.86, "CCSD(T)": 8.91}, "Hartree–Fock_orbitals_[binding_eV,kinetic_eV,electrons]": [[9.0, 17.3, 2, "moved to the ionisation energy"], [11.2, 23.7, 2], [11.7, 23.6, 4], [12.1, 20.6, 2], [12.7, 21.2, 2], [13.2, 32.9, 1], [13.4, 41.0, 1], [13.8, 34.2, 1], [15.6, 32.8, 2], [15.9, 28.1, 1], [16.2, 19.3, 2], [16.3, 27.7, 1], [17.4, 25.0, 1], [17.8, 36.0, 1], [18.3, 37.4, 1], [19.2, 27.8, 2], [19.7, 32.9, 1], [23.2, 39.7, 1], [24.3, 39.1, 1], [27.5, 35.7, 2], [28.0, 17.2, 2], [28.4, 13.6, 2], [33.2, 45.7, 1], [35.6, 51.2, 1], [307.3, 435.9, 4], [425.9, 602.0, 2]], "BEB_cross_section_Å²": {"10 eV": 0.299, "12 eV": 0.954, "15 eV": 3.2, "20 eV": 7.16, "30 eV": 12.7, "50 eV": 16.9, "70 eV": 17.6, "100 eV": 16.8, "200 eV": 12.9, "500 eV": 7.42, "1000 eV": 4.45}, "its_peak": {"eV": 68, "Å²": 17.6}, "BEB_rate_coefficient_for_Maxwellian_electrons_m³_per_s": {"kT = 2 eV": {"value": 5.8e-16, "with_the_methods'_highest_and_lowest_ionisation_energies": [5.6e-16, 6.3e-16]}, "kT = 3 eV": {"value": 4.3e-15, "with_the_methods'_highest_and_lowest_ionisation_energies": [4.2e-15, 4.6e-15]}, "kT = 5 eV": {"value": 2.6e-14, "with_the_methods'_highest_and_lowest_ionisation_energies": [2.6e-14, 2.7e-14]}, "kT = 10 eV": {"value": 1.3e-13, "with_the_methods'_highest_and_lowest_ionisation_energies": [1.3e-13, 1.3e-13]}}, "on_G₀W₀'s_levels": {"G₀W₀_levels_[binding_eV,kinetic_eV,electrons,make-up]": [[8.9, 19.7, 2, "38% Cl 3p, 31% Sn 5s"], [10.5, 23.9, 2, "99% Cl 3p"], [10.8, 23.9, 3, "95% Cl 3p"], [10.8, 29.5, 1, "75% Cl 3p"], [11.2, 25.7, 1, "77% Cl 3p"], [11.3, 19.7, 1, "87% Cl 3p"], [11.7, 33.7, 1, "38% N 2p, 29% Cl 3p"], [11.9, 21.3, 2, "85% Cl 3p"], [12.2, 33.9, 1, "33% N 2p, 26% Cl 3p"], [12.6, 35.6, 1, "35% N 2p, 22% Cl 3p"], [14.7, 33.3, 2, "55% C 2p, 34% H 1s"], [15.0, 28.6, 1, "60% C 2p, 36% H 1s"], [15.1, 18.6, 2, "34% Sn 5s, 29% Cl 3p"], [15.4, 28.4, 1, "59% C 2p, 38% H 1s"], [16.5, 25.8, 1, "55% C 2p, 28% H 1s"], [16.6, 36.9, 1, "47% C 2p, 30% N 2p"], [16.9, 37.8, 1, "45% C 2p, 32% N 2p"], [17.5, 26.8, 2, "36% C 2p, 26% N 2p"], [17.5, 29.8, 1, "44% C 2p, 31% N 2p"], [21.0, 40.3, 1, "30% H 1s, 23% C 2p"], [21.6, 40.1, 1, "32% H 1s, 25% C 2s"], [23.8, 13.6, 2, "85% Cl 3s"], [23.8, 22.1, 1, "61% Cl 3s"], [23.9, 27.1, 2, "45% Cl 3s, 24% C 2s"], [23.9, 32.0, 1, "33% C 2s, 31% Cl 3s"], [29.0, 47.5, 1, "42% N 2s, 27% C 2s"], [30.0, 50.4, 1, "48% N 2s, 23% C 2s"], [281.3, 435.5, 4, "99% C 1s", "DFT's"], [394.6, 601.4, 2, "100% N 1s", "DFT's"]], "BEB_cross_section_Å²": {"10 eV": 0.247, "12 eV": 1.33, "15 eV": 4.08, "20 eV": 8.69, "30 eV": 14.8, "50 eV": 19.3, "70 eV": 19.8, "100 eV": 18.8, "200 eV": 14.4, "500 eV": 8.17, "1000 eV": 4.89}, "its_peak": {"eV": 66, "Å²": 19.9}, "BEB_rate_coefficient_for_Maxwellian_electrons_m³_per_s": {"kT = 2 eV": 7.2e-16, "kT = 3 eV": 5.4e-15, "kT = 5 eV": 3.2e-14, "kT = 10 eV": 1.5e-13}, "agreement": "Its first level, at 8.92 eV, is 1% above ωB97M-V's vertical ionisation energy without its spin–orbit shift. Its peak is 13% above that on Hartree–Fock's levels, and its rate at kT = 3 eV is 24% above theirs."}, "in_ωB97M-V": {"dipole_moment_D": 6.3, "mean_polarisability_Å³": 16.3}, "atoms_in_ωB97X-D3(BJ)_Å": "Sn 0.000 0.000 0.000; Cl -0.452 -1.709 1.621; Cl 0.711 1.712 1.521; C 2.485 -2.168 0.013; N 2.182 -0.766 0.019; C 3.315 0.111 0.099; H 1.591 -2.752 -0.201; H 3.283 -2.395 -0.704; H 2.838 -2.454 1.013; H 4.098 -0.192 -0.604; H 3.012 1.143 -0.071; H 3.731 0.049 1.114", "notes_on_the_results": {"doubts": ["In ωB97M-V, SnCl2(NMe2)⁺ at the neutral's structure is a mixture of spins (⟨S²⟩ is 0.96, against 0.00 for a pure singlet), and no energy is corrected for that."]}, "run_times": ["ωB97X-D3(BJ) relaxations of a neutral species, with its vibrations, and its single points in four functionals and with spin–orbit coupling, and its ions at that structure, its Hartree–Fock orbitals and its dipole in small fields, in PySCF (12 atoms): 1,167 s on 8 vCPUs (Intel Xeon).", "ωB97X-D3(BJ) single points of a neutral and its cation, with the neutral's Hartree–Fock orbitals and G0W0 levels, in PySCF (12 atoms): 231 s on 8 vCPUs (Intel Xeon)."]}